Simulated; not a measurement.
{"formula": "Na2CaNpTe4", "space_group": "P2/m", "property": "band gap", "method": {"name": "HSE06, without phonons or spin–orbit coupling", "program": "dft", "known_error": "We have no test on such magnets, and in our tests on four magnetic dioxides of actinides HSE06 missed the measured gap by 0.3 eV on average."}, "notes": ["Whether the gap is direct is judged in the zone of the magnetic cell, which is twice as large as the crystal's primitive cell and folds its bands.", "HSE06 with spin–orbit coupling isn't set up here for magnets.", "Spin–orbit coupling, which is left out, splits a partly filled f shell, and may change this gap markedly.", "The remaining notes are on the crystal's structure and ground state.", "A partly filled 5f shell has several states in r²SCAN, and a calculation can end in one that is up to 0.1 eV per atom above the lowest, with another gap and another ranking of the magnetic orders.", "The ground state's moments on neptunium are the spins alone, without the orbital moments that spin–orbit coupling brings. The real moments on neptunium, and their order, may be quite different, or they may vanish.", "r²SCAN+rVV10 can choose the wrong magnetic order, or give one to a crystal that really has none."], "values": {"band_gap_eV": 1.18, "gap_type": "indirect", "least_direct_gap_eV": 1.35, "band_gap_with_spin_orbit_eV": null}, "structure": {"cell": {"a": 7.708, "b": 4.477, "c": 7.804, "beta": 108.93}, "sites": [["Na", "1a", 0, 0, 0], ["Na", "1e", 0.5, 0.5, 0], ["Ca", "1f", 0, 0.5, 0.5], ["Np", "1g", 0.5, 0, 0.5], ["Te", "2m", 0.2571, 0, 0.7363], ["Te", "2n", 0.2618, 0.5, 0.2635]], "relaxed_in": "r²SCAN+rVV10", "starting_structure": "a calculated one from the Alexandria database"}, "ground_state": {"method": "r²SCAN+rVV10", "program": "dft", "energy_above_hull_meV_per_atom": 17, "band_gap_eV": 0.77, "band_gap_with_spin_orbit_eV": 0.73, "magnetic_order": "antiferromagnetic"}, "run_times": {"this_property": ["HSE06 single point with band energies (16 atoms, 16 k-points, bands at 5 k-points, spin-polarised): 14 min on 16 vCPUs (Intel Xeon).", "HSE06 single point with band energies (16 atoms, 16 k-points, bands at 5 k-points, spin-polarised): 18 min on 32 vCPUs (Intel Xeon).", "PBEsol+U single point, 2 runs (16 atoms, 9 k-points, spin-polarised): 61 s to 4.6 min each on 4 vCPUs (Intel Xeon).", "PBEsol+U search for the lowest filling of the orbitals (16 atoms, 9 k-points, spin-polarised, light settings): 22 min on 4 vCPUs (Intel Xeon).", "Together these used 15 vCPU-hours."]}}